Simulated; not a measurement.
{"formula": "Pt6Zn5Ge", "space_group": "Immm", "property": "electric field gradients and quadrupole couplings", "method": {"name": "r²SCAN", "program": "dft", "known_error": "These runs use's own PAW data, which differ from the ground state's."}, "notes": ["The gradients are for atoms at rest. Vzz is the tensor's principal value of largest size. A coupling is the size of eQVzz/h, for the isotope's tabulated quadrupole moment Q (Stone, IAEA, INDC(NDS)-0833, 2021). A site's number counts its element's sites in the structure's order.", "Spin–orbit coupling is left out, which can move the gradients at and beside Pt. In our tests it moved some heavy elements' by next to nothing, and Bi's in Bi₂Se₃ by over half."], "caution": "Some of these results are doubtful; see the notes after them.", "values": {"sites": {"Pt1": {"Vzz_1e21_V_per_m2": -8.95, "asymmetry": 0.46, "Vzz_axis": "along b (towards a neighbouring Pt)"}, "Pt2": {"Vzz_1e21_V_per_m2": -13.3, "asymmetry": 0.25, "Vzz_axis": "towards a neighbouring Pt"}, "Zn1": {"Vzz_1e21_V_per_m2": 2.99, "asymmetry": 0.8, "isotope": "67Zn", "quadrupole_coupling_size_MHz": 8.82, "highest_NQR_line_MHz": 2.41}, "Zn2": {"Vzz_1e21_V_per_m2": -1.33, "asymmetry": 0.72, "isotope": "67Zn", "quadrupole_coupling_size_MHz": 3.92, "highest_NQR_line_MHz": 1.09}, "Zn3": {"Vzz_1e21_V_per_m2": -1.3, "asymmetry": 0.06, "isotope": "67Zn", "quadrupole_coupling_size_MHz": 3.84, "highest_NQR_line_MHz": 1.15}, "Ge": {"Vzz_1e21_V_per_m2": -3.3, "asymmetry": 0.72, "isotope": "73Ge", "quadrupole_coupling_size_MHz": 15.7, "highest_NQR_line_MHz": 2.5}}}, "structure": {"cell": {"a": 4.484, "b": 5.679, "c": 13.567}, "sites": [["Pt", "4g", 0, 0.2532, 0], ["Pt", "8l", 0, 0.2478, 0.3406], ["Zn", "2b", 0, 0.5, 0.5], ["Zn", "4i", 0, 0, 0.1703], ["Zn", "4j", 0.5, 0, 0.3237], ["Ge", "2c", 0.5, 0.5, 0]], "relaxed_in": "r²SCAN", "starting_structure": "a calculated one from the Alexandria database"}, "ground_state": {"method": "r²SCAN", "program": "dft", "energy_above_hull_meV_per_atom": 89, "magnetic_order": "none"}, "notes_on_the_results": {"notes": ["By Löwdin's projections in the DFT code, Pt1's d orbitals hold 9.24 electrons, and dxy + dx²−y² − (dxz + dyz)/2 − dz² is +0.07, with z along the axis of Vzz; Pt2's d orbitals hold 9.29 electrons, and dxy + dx²−y² − (dxz + dyz)/2 − dz² is +0.07, with z along the axis of Vzz. These counts move charge from anions to cations, so they compare only between sites with like neighbours, and to about 0.03 electron. A positive imbalance makes Vzz more positive, but uneven p orbitals, which aren't counted, often outweigh it.", "The gradient at Pt1 and Pt2 is what is left of large parts that cancel.", "At Zn1, Zn2, Zn3 and Ge, a coarser mesh of k-points may change the gradient by up to a quarter, or by 0.04 × 10²¹ V/m² where it is small.", "We haven't compared a gradient at Pt1 and Pt2 with measurement, so the known error doesn't cover it."]}, "run_times": {"this_property": ["r²SCAN single point with electric field gradients (12 atoms, 1,125 k-points): 93 s on 4 vCPUs (Intel Xeon).", "r²SCAN single point with electric field gradients on a coarser k-mesh as a check (12 atoms, 540 k-points): 86 s on 4 vCPUs (Intel Xeon).", "r²SCAN single point (12 atoms, 540 k-points): 25 s on 16 vCPUs (Intel Xeon).", "Together these used 19 vCPU-minutes."]}}